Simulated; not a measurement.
{"formula": "Ba6In2P", "space_group": "P2_1/c", "property": "electric field gradients and quadrupole couplings", "method": {"name": "r²SCAN", "program": "dft", "known_error": "These runs use the DFT code's usual PAW data, as the ground state did."}, "notes": ["The gradients are for atoms at rest. Vzz is the tensor's principal value of largest size. A coupling is the size of eQVzz/h, for the isotope's tabulated quadrupole moment Q (Stone, IAEA, INDC(NDS)-0833, 2021). A site's number counts its element's sites in the structure's order.", "Spin–orbit coupling is left out, which can move the gradients at and beside In. In our tests it moved some heavy elements' by next to nothing, and Bi's in Bi₂Se₃ by over half.", "The gradients are those of the magnetic state, whose order, uneven filling of the orbitals or slight distortion can give a site a gradient or an asymmetry that the structure's symmetry forbids. Where it makes a site's atoms differ, the largest is given. An NQR line leaves out the hyperfine field of that order, which would split it."], "caution": "Some of these results are doubtful; see the notes after them.", "structure": {"cell": {"a": 8.119, "b": 11.042, "c": 11.421, "beta": 123.9}, "sites": [["Ba", "4e", 0.1673, 0.0432, 0.3169], ["Ba", "4e", 0.2063, 0.7477, 0.071], ["Ba", "4e", 0.3643, 0.1301, 0.0438], ["In", "4e", 0.2744, 0.0866, 0.686], ["P", "2a", 0, 0, 0]], "relaxed_in": "r²SCAN", "starting_structure": "a calculated one from the Alexandria database"}, "values": {"sites": {"Ba1": {"Vzz_1e21_V_per_m2": -14.7, "asymmetry": 0.72, "isotope": "137Ba", "quadrupole_coupling_size_MHz": 83.7, "highest_NQR_line_MHz": 45.4}, "Ba2": {"Vzz_1e21_V_per_m2": -13.5, "asymmetry": 0.87, "isotope": "137Ba", "quadrupole_coupling_size_MHz": 77.0, "highest_NQR_line_MHz": 43.1}, "Ba3": {"Vzz_1e21_V_per_m2": -8.94, "asymmetry": 0.06, "isotope": "137Ba", "quadrupole_coupling_size_MHz": 51.0, "highest_NQR_line_MHz": 25.5}, "In": {"Vzz_1e21_V_per_m2": 8.7, "asymmetry": 0.47, "Vzz_axis": "at 56° to its shortest bond (to Ba)", "isotope": "115In", "quadrupole_coupling_size_MHz": 162, "highest_NQR_line_MHz": 26.6}, "P": {"Vzz_1e21_V_per_m2": -0.89, "asymmetry": 0.4}}}, "ground_state": {"method": "r²SCAN", "program": "dft", "energy_above_hull_meV_per_atom": 64, "magnetic_order": "antiferromagnetic"}, "notes_on_the_results": {"notes": ["At Ba1, Ba2, Ba3 and P, a coarser mesh of k-points may change the gradient by up to a quarter, or by 0.04 × 10²¹ V/m² where it is small.", "Where the asymmetry is near 1, Vzz's sign and axis say little.", "The remaining notes are on the crystal's structure and ground state.", "Only some starts reach its moments, and DFT often gives such a metal moments that the real one lacks, so this one's may not be real."]}, "run_times": {"this_property": ["r²SCAN single point with electric field gradients (36 atoms, 60 k-points, spin-polarised): 5.2 min on 16 vCPUs (Intel Xeon).", "r²SCAN single point with electric field gradients on a coarser k-mesh as a check (36 atoms, 36 k-points, spin-polarised): 1.7 min on 16 vCPUs (Intel Xeon).", "Together these used 1.8 vCPU-hours."]}}